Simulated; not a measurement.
{"material": "Ag(001) on GaPO₄(01−12) (berlinite structure)", "family": "metal films on oxides and halides", "design": {"metal": "Ag(001)", "substrate": "GaPO4(01-12)"}, "interface": "Ag(001) on GaPO₄(01−12) (berlinite structure)", "metal_structure": "fcc", "model": "A clean film on a clean face, at 0 K. It is strained to a common cell with at least six of its atoms to a layer, and never to a smaller one or a multiple of that, even where the two lattices match, so it usually meets the face at many different sites. The work of adhesion is the work to part them, or twice the metal's surface energy if that is less. The contact angle follows from it by the Young–Dupré equation.", "method": "r²SCAN+rVV10 with PAW at 450 eV, in the DFT code. The learned potential PET-MAD searched for the face's reconstruction and the film's placing, and DFT relaxed the lowest that it found, with the ceramic's lower half held and the film's outer layers rigid. There is no dipole correction. Each material's crystal and surface energy, and an insulator's band edges, were calculated once beforehand, and aren't among this design's timed runs.", "check_against_measurements": {"summary": "The work of adhesion was compared with published wetting, mostly read at second hand (Harding 1970, Ogino 1973, Li 1992, Gladkikh 2015, and others). Nearly all is of liquid drops, whose works were divided by 0.78, the median ratio of the liquids' measured tensions to the calculated surface energies. On 46 pairs, changes were 0.73 J/m² off, against 0.84 for predicting none, but changes of substrate alone were no better than predicting none, and Fe, Co and Ni on silica came out about 1 J/m² too low. So the least change is supported only for a change of metal. A single contact angle, fitted to all pairs, does better, at 0.60. Pairs that reacted in the laboratory were left out, though some are allowed here, such as Ti on MgO. The angle was not scored, and the height and the barrier are unchecked. Three pairs that were found later, on Y₂O₃ and BaTiO₃, were missed by 0.4 to 0.6 J/m², and leave those figures nearly as they are. Only 16 of the listed crystals were compared, so the rest are unchecked, as are films of Sb, Bi and compounds.", "properties": {"work of adhesion": {"bar": "missed, with an error in a change of 0.73 J/m² where at most 0.45 was allowed, and 73% of signs right where 80% were needed", "least_change_taken_as_resolved": "0.8 J/m²"}}, "failed": {"a work of adhesion's change between two substrates": "an error in a change of 0.68 J/m², against a bar of 0.45 and 0.60 for predicting no change"}}, "known_limit": "The work to part is the strained film's, while the metal's surface energy is the unstrained one. The contact angle, the cap on the work of adhesion and any interface energy therefore mix the two, and may be biased where the strain changes the film's area by over 5%, as it does in this cell. The size of that bias wasn't calculated.", "work_of_adhesion_J_per_m2": 0.73, "work_to_part_J_per_m2": 0.73, "work_to_part_before_sides_relax_J_per_m2": 1.47, "work_to_part_by_PET_MAD_J_per_m2": 0.25, "given_back_as_sides_relax_J_per_m2": {"film": 0.02, "ceramic": 0.71}, "contact_angle_degrees": 116, "metal_surface_energy_J_per_m2": 1.29, "ceramic_surface_energy_mean_of_both_faces_J_per_m2": 1.03, "first_layer_above_highest_ceramic_atom_angstrom": 1.78, "first_layer_to_nearest_ceramic_atom": {"Ag–O": {"least_angstrom": 2.28, "mean_angstrom": 2.78, "film_atoms": 15, "film_atoms_near_the_least": 6, "near_means_within_angstrom": 0.35}, "Ag–Ga": {"least_angstrom": 2.46, "mean_angstrom": 3.54, "film_atoms": 15, "film_atoms_near_the_least": 2, "near_means_within_angstrom": 0.35}, "Ag–P": {"least_angstrom": 3.17, "mean_angstrom": 3.71, "film_atoms": 15, "film_atoms_near_the_least": 4, "near_means_within_angstrom": 0.35}}, "in_the_top_angstrom_of_a_cell_of_the_bare_face": "5 O", "area_angstrom2": 134.3, "film_principal_strains": [0.0633, 0.0137], "angle_as_laid_between_film_shortest_in_plane_bond_and_face_shortest_repeat_degrees": 17.6, "k_mesh": [3, 2, 1], "electron_barrier_with_HSE06_edges_eV": 2.35, "ceramic_HSE06_gap_on_its_mesh_eV": 6.73, "barrier_range_over_the_middle_atoms_eV": 0.68, "barrier_definition": "The bulk's HSE06 conduction edge, lined up on the electrostatic potential at the slab's middle atoms, less the slab's r²SCAN+rVV10 Fermi level. The range is the span of those atoms' line-ups. That span is between single sites of a thin, relaxed slab, and isn't the mean's error. In 173 test designs the innermost atoms alone moved the mean by at most about 0.25 eV.", "bulk_HSE06_and_r2SCAN_edges_seconds_on_16_CPUs": 39, "crystals": ["GaPO₄ is indexed in P3121, with a = 4.845 Å, c = 11.027 Å, as DFT relaxed it. It started from the Crystallography Open Database's entry 1518035, which PET-MAD relaxed first."], "structure_relaxed_by_PET_MAD": {"cell_angstrom": [[-9.69, 0.0, 0.0], [-4.845, -13.857, 0.0], [0.0, 0.0, 28.093]], "elements": ["O", "O", "O", "O", "O", "O", "O", "O", "Ga", "Ga", "P", "P", "O", "O", "O", "O", "Ga", "Ga", "P", "P", "O", "O", "O", "O", "P", "P", "Ga", "Ga", "O", "O", "O", "O", "O", "O", "O", "O", "O", "O", "O", "O", "O", "O", "O", "O", "Ga", "Ga", "P", "P", "O", "O", "O", "O", "Ga", "Ga", "P", "P", "O", "O", "O", "O", "P", "P", "Ga", "Ga", "O", "O", "O", "O", "O", "O", "O", "O", "O", "O", "O", "O", "O", "O", "O", "O", "Ga", "Ga", "P", "P", "O", "O", "O", "O", "Ga", "Ga", "P", "P", "O", "O", "O", "O", "P", "P", "Ga", "Ga", "O", "O", "O", "O", "O", "O", "O", "O", "Ag", "Ag", "Ag", "Ag", "Ag", "Ag", "Ag", "Ag", "Ag", "Ag", "Ag", "Ag", "Ag", "Ag", "Ag", "Ag", "Ag", "Ag", "Ag", "Ag", "Ag", "Ag", "Ag", "Ag", "Ag", "Ag", "Ag", "Ag", "Ag", "Ag", "Ag", "Ag", "Ag", "Ag", "Ag", "Ag", "Ag", "Ag", "Ag", "Ag", "Ag", "Ag", "Ag", "Ag", "Ag", "Ag", "Ag", "Ag", "Ag", "Ag", "Ag", "Ag", "Ag", "Ag", "Ag", "Ag", "Ag", "Ag", "Ag", "Ag"], "positions_angstrom": [[-6.267, -1.222, 5.5], [-1.422, -1.222, 5.5], [-7.199, -8.478, 5.709], [-12.044, -8.478, 5.709], [-6.339, -6.122, 6.13], [-11.184, -6.122, 6.13], [-8.979, -12.791, 6.092], [-13.824, -12.791, 6.092], [-6.093, -9.765, 6.609], [-10.938, -9.765, 6.609], [-7.11, -2.23, 6.325], [-2.265, -2.23, 6.325], [-7.501, -3.582, 5.687], [-2.656, -3.582, 5.687], [-6.986, -11.351, 6.592], [-11.831, -11.351, 6.592], [-4.95, -0.488, 6.599], [-9.795, -0.488, 6.599], [-6.881, -7.408, 6.788], [-11.726, -7.408, 6.788], [-6.114, -2.76, 7.419], [-1.269, -2.76, 7.419], [-9.23, -10.346, 6.568], [-4.385, -10.346, 6.568], [-8.465, -11.621, 6.932], [-13.31, -11.621, 6.932], [-6.434, -4.553, 7.031], [-11.279, -4.553, 7.031], [-8.344, -1.556, 6.93], [-3.499, -1.556, 6.93], [-5.805, -8.182, 7.597], [-10.65, -8.182, 7.597], [-8.067, -6.995, 7.692], [-3.222, -6.995, 7.692], [-6.002, -0.012, 8.04], [-1.157, -0.012, 8.04], [-8.584, -11.942, 8.437], [-13.429, -11.942, 8.437], [-5.961, -5.197, 8.71], [-10.806, -5.197, 8.71], [-9.041, -3.606, 9.437], [-4.196, -3.606, 9.437], [-6.501, -10.238, 9.442], [-11.346, -10.238, 9.442], [-8.364, -7.384, 9.5], [-3.519, -7.384, 9.5], [-5.938, -0.452, 9.506], [-1.093, -0.452, 9.506], [-6.674, -1.775, 9.761], [-1.829, -1.775, 9.761], [-9.314, -8.895, 9.894], [-4.469, -8.895, 9.894], [-7.497, -11.7, 9.899], [-12.342, -11.7, 9.899], [-5.082, -4.771, 9.899], [-9.927, -4.771, 9.899], [-9.314, -0.648, 9.904], [-4.469, -0.648, 9.904], [-6.692, -7.782, 10.164], [-11.542, -7.782, 10.174], [-5.924, -9.084, 10.304], [-10.77, -9.084, 10.301], [-8.363, -2.155, 10.316], [-3.518, -2.156, 10.317], [-6.517, -13.175, 10.41], [-11.366, -13.174, 10.401], [-9.013, -5.915, 10.328], [-4.153, -5.906, 10.317], [-5.96, -4.442, 11.138], [-10.821, -4.427, 11.116], [-8.574, -11.473, 11.399], [-13.41, -11.447, 11.393], [-5.972, -9.515, 11.82], [-10.812, -9.506, 11.82], [-8.116, -2.526, 12.141], [-3.272, -2.523, 12.147], [-5.804, -1.468, 12.301], [-0.947, -1.5, 12.249], [-8.534, -7.687, 12.101], [-3.784, -7.67, 12.098], [-5.915, -5.004, 12.878], [-10.768, -5.022, 12.836], [-8.383, -11.84, 12.876], [-13.232, -11.843, 12.864], [-9.174, -13.075, 13.311], [-14.011, -13.101, 13.253], [-6.844, -6.481, 13.555], [-11.681, -6.51, 13.464], [-4.592, -9.104, 12.959], [-9.426, -9.089, 12.934], [-6.944, -2.202, 13.068], [-2.072, -2.224, 13.048], [-6.905, -12.132, 13.185], [-11.754, -12.117, 13.191], [-9.062, -5.46, 13.335], [-4.222, -5.476, 13.409], [-8.339, -6.808, 13.362], [-3.494, -6.826, 13.366], [-6.025, -13.726, 13.116], [-10.878, -13.716, 13.217], [-8.794, -10.603, 13.717], [-3.992, -10.638, 13.727], [-6.476, -3.497, 13.773], [-1.608, -3.519, 13.748], [-7.232, -1.105, 14.154], [-2.311, -1.12, 14.14], [-8.964, -7.807, 14.397], [-4.028, -7.849, 14.426], [-15.405, -9.113, 16.699], [-12.459, -8.183, 16.637], [-9.58, -7.213, 16.654], [-16.294, -6.322, 16.666], [-17.283, -12.77, 16.652], [-14.41, -11.856, 16.621], [-11.483, -10.979, 16.644], [-18.272, -10.047, 16.63], [-19.243, -16.453, 16.665], [-16.327, -15.536, 16.59], [-13.376, -14.624, 16.554], [-20.15, -13.687, 16.673], [-13.424, -5.337, 16.672], [-15.358, -18.302, 16.637], [-22.123, -17.439, 16.613], [-17.324, -8.167, 18.565], [-14.375, -7.24, 18.572], [-11.481, -6.32, 18.547], [-8.578, -5.389, 18.553], [-19.228, -11.846, 18.584], [-16.327, -10.951, 18.582], [-13.41, -10.021, 18.559], [-10.524, -9.086, 18.541], [-21.187, -15.558, 18.553], [-18.233, -14.628, 18.571], [-15.328, -13.728, 18.528], [-12.467, -12.805, 18.55], [-20.204, -18.318, 18.573], [-17.268, -17.374, 18.56], [-14.37, -16.453, 18.522], [-15.353, -9.089, 20.555], [-12.446, -8.165, 20.555], [-9.539, -7.242, 20.555], [-16.322, -6.318, 20.555], [-17.291, -12.784, 20.555], [-14.384, -11.86, 20.555], [-11.477, -10.937, 20.555], [-18.26, -10.013, 20.555], [-19.229, -16.479, 20.555], [-16.322, -15.556, 20.555], [-13.415, -14.632, 20.555], [-20.198, -13.708, 20.555], [-13.415, -5.394, 20.555], [-15.353, -18.327, 20.555], [-22.136, -17.403, 20.555], [-17.291, -8.165, 22.593], [-14.384, -7.242, 22.593], [-11.477, -6.318, 22.593], [-8.57, -5.394, 22.593], [-19.229, -11.86, 22.593], [-16.322, -10.937, 22.593], [-13.415, -10.013, 22.593], [-10.508, -9.089, 22.593], [-21.167, -15.556, 22.593], [-18.26, -14.632, 22.593], [-15.353, -13.708, 22.593], [-12.446, -12.784, 22.593], [-20.198, -18.327, 22.593], [-17.291, -17.403, 22.593], [-14.384, -16.479, 22.593]]}, "structure_relaxed_by_DFT": {"cell_angstrom": [[-9.69, 0.0, 0.0], [-4.845, -13.857, 0.0], [0.0, 0.0, 28.093]], "elements": ["O", "O", "O", "O", "O", "O", "O", "O", "Ga", "Ga", "P", "P", "O", "O", "O", "O", "Ga", "Ga", "P", "P", "O", "O", "O", "O", "P", "P", "Ga", "Ga", "O", "O", "O", "O", "O", "O", "O", "O", "O", "O", "O", "O", "O", "O", "O", "O", "Ga", "Ga", "P", "P", "O", "O", "O", "O", "Ga", "Ga", "P", "P", "O", "O", "O", "O", "P", "P", "Ga", "Ga", "O", "O", "O", "O", "O", "O", "O", "O", "O", "O", "O", "O", "O", "O", "O", "O", "Ga", "Ga", "P", "P", "O", "O", "O", "O", "Ga", "Ga", "P", "P", "O", "O", "O", "O", "P", "P", "Ga", "Ga", "O", "O", "O", "O", "O", "O", "O", "O", "Ag", "Ag", "Ag", "Ag", "Ag", "Ag", "Ag", "Ag", "Ag", "Ag", "Ag", "Ag", "Ag", "Ag", "Ag", "Ag", "Ag", "Ag", "Ag", "Ag", "Ag", "Ag", "Ag", "Ag", "Ag", "Ag", "Ag", "Ag", "Ag", "Ag", "Ag", "Ag", "Ag", "Ag", "Ag", "Ag", "Ag", "Ag", "Ag", "Ag", "Ag", "Ag", "Ag", "Ag", "Ag", "Ag", "Ag", "Ag", "Ag", "Ag", "Ag", "Ag", "Ag", "Ag", "Ag", "Ag", "Ag", "Ag", "Ag", "Ag"], "positions_angstrom": [[-6.267, -1.222, 5.5], [-1.422, -1.222, 5.5], [-7.199, -8.478, 5.709], [-12.044, -8.478, 5.709], [-6.339, -6.122, 6.13], [-11.184, -6.122, 6.13], [-8.979, -12.791, 6.092], [-13.824, -12.791, 6.092], [-6.093, -9.765, 6.609], [-10.938, -9.765, 6.609], [-7.11, -2.23, 6.325], [-2.265, -2.23, 6.325], [-7.501, -3.582, 5.687], [-2.656, -3.582, 5.687], [-6.986, -11.351, 6.592], [-11.831, -11.351, 6.592], [-4.95, -0.488, 6.599], [-9.795, -0.488, 6.599], [-6.881, -7.408, 6.788], [-11.726, -7.408, 6.788], [-6.114, -2.76, 7.419], [-1.269, -2.76, 7.419], [-9.23, -10.346, 6.568], [-4.385, -10.346, 6.568], [-8.465, -11.621, 6.932], [-13.31, -11.621, 6.932], [-6.434, -4.553, 7.031], [-11.279, -4.553, 7.031], [-8.344, -1.556, 6.93], [-3.499, -1.556, 6.93], [-5.805, -8.182, 7.597], [-10.65, -8.182, 7.597], [-8.067, -6.995, 7.692], [-3.222, -6.995, 7.692], [-6.002, -0.012, 8.04], [-1.157, -0.012, 8.04], [-8.584, -11.942, 8.437], [-13.429, -11.942, 8.437], [-5.961, -5.197, 8.71], [-10.806, -5.197, 8.71], [-9.041, -3.606, 9.437], [-4.196, -3.606, 9.437], [-6.501, -10.238, 9.442], [-11.346, -10.238, 9.442], [-8.364, -7.384, 9.5], [-3.519, -7.384, 9.5], [-5.938, -0.452, 9.506], [-1.093, -0.452, 9.506], [-6.674, -1.775, 9.761], [-1.829, -1.775, 9.761], [-9.314, -8.895, 9.894], [-4.469, -8.895, 9.894], [-7.497, -11.7, 9.899], [-12.342, -11.7, 9.899], [-5.082, -4.771, 9.899], [-9.927, -4.771, 9.899], [-9.314, -0.648, 9.904], [-4.469, -0.648, 9.904], [-6.684, -7.777, 10.124], [-11.535, -7.776, 10.134], [-5.927, -9.086, 10.306], [-10.773, -9.083, 10.303], [-8.361, -2.152, 10.346], [-3.513, -2.152, 10.36], [-6.536, -13.171, 10.344], [-11.374, -13.166, 10.342], [-9.002, -5.913, 10.304], [-4.142, -5.904, 10.295], [-5.988, -4.458, 11.099], [-10.842, -4.44, 11.086], [-8.456, -11.311, 11.403], [-13.376, -11.404, 11.383], [-5.987, -9.492, 11.811], [-10.832, -9.485, 11.808], [-8.32, -2.698, 12.087], [-3.449, -2.659, 12.118], [-6.548, -1.13, 12.92], [-1.602, -1.16, 12.967], [-8.536, -7.74, 12.033], [-3.787, -7.711, 12.038], [-5.984, -4.955, 12.858], [-10.833, -4.962, 12.832], [-8.324, -11.893, 12.839], [-13.188, -11.908, 12.84], [-9.153, -13.147, 13.01], [-13.996, -13.155, 13.151], [-6.897, -6.476, 13.486], [-11.737, -6.494, 13.406], [-4.561, -9.178, 12.922], [-9.381, -9.187, 12.882], [-7.478, -2.282, 13.32], [-2.586, -2.277, 13.352], [-6.871, -12.115, 13.22], [-11.715, -12.094, 13.154], [-9.134, -5.511, 13.261], [-4.296, -5.505, 13.336], [-8.38, -6.84, 13.28], [-3.538, -6.838, 13.289], [-5.928, -13.56, 14.081], [-10.756, -13.544, 13.948], [-8.875, -10.701, 13.726], [-4.024, -10.703, 13.719], [-6.586, -3.514, 13.747], [-1.762, -3.56, 13.774], [-8.374, -2.006, 14.508], [-3.438, -1.901, 14.542], [-8.974, -7.852, 14.32], [-4.058, -7.866, 14.355], [-15.457, -8.863, 16.391], [-12.414, -7.943, 16.4], [-9.63, -6.93, 16.418], [-16.345, -6.087, 16.394], [-17.261, -12.55, 16.272], [-14.469, -11.593, 16.251], [-11.51, -10.738, 16.318], [-18.275, -9.84, 16.334], [-19.378, -16.269, 16.26], [-16.277, -15.184, 16.257], [-13.44, -14.261, 16.186], [-20.221, -13.451, 16.395], [-13.464, -5.143, 16.376], [-15.438, -18.051, 16.322], [-22.216, -17.26, 16.299], [-17.359, -7.932, 18.251], [-14.415, -7.004, 18.255], [-11.531, -6.047, 18.25], [-8.62, -5.122, 18.247], [-19.224, -11.631, 18.244], [-16.358, -10.712, 18.246], [-13.454, -9.808, 18.215], [-10.536, -8.887, 18.228], [-21.248, -15.333, 18.215], [-18.292, -14.398, 18.235], [-15.347, -13.463, 18.236], [-12.52, -12.554, 18.233], [-20.241, -18.049, 18.222], [-17.325, -17.091, 18.194], [-14.424, -16.206, 18.202], [-15.39, -8.846, 20.17], [-12.483, -7.923, 20.17], [-9.576, -6.999, 20.17], [-16.359, -6.075, 20.17], [-17.328, -12.542, 20.17], [-14.421, -11.618, 20.17], [-11.514, -10.694, 20.17], [-18.297, -9.77, 20.17], [-19.266, -16.237, 20.17], [-16.359, -15.313, 20.17], [-13.452, -14.389, 20.17], [-20.235, -13.465, 20.17], [-13.452, -5.151, 20.17], [-15.39, -18.084, 20.17], [-22.173, -17.16, 20.17], [-17.328, -7.923, 22.207], [-14.421, -6.999, 22.207], [-11.514, -6.075, 22.207], [-8.608, -5.151, 22.207], [-19.266, -11.618, 22.207], [-16.359, -10.694, 22.207], [-13.452, -9.77, 22.207], [-10.545, -8.846, 22.207], [-21.204, -15.313, 22.207], [-18.297, -14.389, 22.207], [-15.39, -13.465, 22.207], [-12.483, -12.542, 22.207], [-20.235, -18.084, 22.207], [-17.328, -17.16, 22.207], [-14.421, -16.237, 22.207]]}, "run_times": ["search of a film's placings with PET-MAD (168 atoms): 130 s on 16 vCPUs (AMD EPYC).", "r²SCAN+rVV10 relaxation of a slab, 7 runs (60 to 168 atoms): 63 to 4,518 s each on 16 vCPUs (AMD EPYC, Intel Xeon).", "r²SCAN+rVV10 levels of a slab (168 atoms): 191 s on 16 vCPUs (AMD EPYC)."]}